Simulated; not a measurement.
{"material": "amorphous Zn₇₅Sn₁₆In₉ oxide", "family": "amorphous oxide semiconductors", "design": {"base": "Zn", "second": "In", "second_percent": 9, "third": "Sn", "third_percent": 16, "fourth": null, "fourth_percent": 0}, "nominal_atomic_percent": {"In": 4.08, "O": 54.65, "Sn": 7.26, "Zn": 34.01}, "method": "The learned potential PET-MAD-S 1.6 cooled 6 melts of about 97 atoms (starting temperature 2400 to 2900 K) at 53 to 190 K/ps, with its pressure corrected to DFT's, to 45% of their starting temperature, and then to 300 K in a few ps. r²SCAN+rVV10 then relaxed each glass's atoms and volume at 0 K. Springs kept the hot anions from pairing. So fast a quench leaves more disorder than a real glass has, and the composition may really crystallise or unmix. VASP then calculated the cells in r²SCAN+rVV10 at one k-point, without spin. A cell counts as relaxed if no force is over 0.15 eV/Å. A learned potential proposes how the ions follow a strain or a field, and directions in which it slides are pinned. That can leave one cell's modulus a fifth too high. The moduli are Voigt's averages, an upper bound. Neighbours are counted within 1.32 times the cation's usual distance to its three nearest anions, and their means are over the cations. The mean bond length averages each kind of bond's median. The formation energy is from the elements' crystals and molecules, whose runs had their own cutoff and k-meshes, with no correction. The electrons' responses are plain r²SCAN's. ε∞ is from our DFT code, by perturbation theory on a 3×3×3 mesh, with the cells as VASP had relaxed them. The ions' part of κ is VASP's, with Born charges from a finite field at one k-point. The spectrum is VASP's, of independent electrons on a 3×3×3 mesh, with the empty bands raised by HSE06's shift. Tauc's line is fitted where α is 30,000 to 200,000 per cm, and no gap is given where it ends well below the cells' lowest transitions. The index is at 633 nm, from our DFT code's ε∞, with that spectrum's dispersion.", "check_against_measurements": {"summary": "Against measurements on dense films and bulk glasses of oxides and oxynitrides, this method's mean error, and its root-mean-square error in a change, were: density 1% low and 5% (45 cases); Young's modulus 18% low and 21% (29 cases); index 1% high and 3% (34 cases); dielectric constant κ 3% low and 37% (76 cases); Tauc gap 13% low and 23% (31 cases, and 1 with no value). Over amorphous materials of all sorts, they were 1% high and 2% for 50 bond lengths, and 1% high and 13% for 53 coordination numbers. No formation energy or thermal conductivity was compared. Those cases had ε∞ from VASP's finite field at one k-point, so the index and κ with our DFT code's ε∞ haven't been compared with measurements.", "properties": {"density": {"bar": "met", "least_change_taken_as_resolved": "12%"}, "Young's modulus": {"bar": "missed, with an error in a change of 21% (23% among films), against a bar of 11% and 64% for predicting no change", "least_change_taken_as_resolved": "26%"}, "refractive index": {"bar": "missed, with an error in a change of 4.1% among films, against a bar of 3.5% and 19% for predicting no change", "least_change_taken_as_resolved": "7%"}, "dielectric constant κ": {"bar": "missed, with an error in a change of 37% (45% among films), against a bar of 15% and 90% for predicting no change", "least_change_taken_as_resolved": "57%"}, "mean bond length": {"bar": "missed, with an error in a change of 2.7% among films, against a bar of 2% and 22% for predicting no change", "least_change_taken_as_resolved": "4%"}, "mean coordination number": {"bar": "missed, with an error in a change of 13% (15% among films), against a bar of 10% and 69% for predicting no change", "least_change_taken_as_resolved": "17%"}}}, "density_g_per_cm3": {"mean": 5.932, "standard_error": 0.059, "cells": 6}, "youngs_modulus_gpa": {"mean": 102.91, "standard_error": 3.517, "cells": 6}, "refractive_index": {"mean": 2.151, "standard_error": 0.008, "cells": 4}, "static_dielectric_constant": {"mean": 14.084, "standard_error": 0.349, "cells": 4}, "mean_coordination": {"mean": 4.596, "standard_error": 0.024, "cells": 6}, "mean_bond_length_angstrom": {"mean": 2.026, "standard_error": 0.003, "cells": 6}, "formation_energy_ev_per_atom": {"mean": -1.628, "standard_error": 0.008, "cells": 6}, "reuss_lower_bound_on_youngs_modulus_gpa": 96.65, "neighbours": {"In": {"O": {"number": 5.5, "median_distance_angstrom": 2.145}}, "O": {"In": {"number": 0.414, "median_distance_angstrom": 2.145}, "Sn": {"number": 0.759, "median_distance_angstrom": 2.073}, "Zn": {"number": 2.646, "median_distance_angstrom": 1.994}}, "Sn": {"O": {"number": 5.762, "median_distance_angstrom": 2.073}}, "Zn": {"O": {"number": 4.241, "median_distance_angstrom": 1.994}}}, "notes_on_the_results": {"remarks": ["1 of the 6 melts showed Bragg peaks at first, and ended amorphous only when cooled again, faster.", "HSE06's highest filled and lowest empty levels at Γ, which may be a defect's, lie 2.36, 2.19, 2.33, 2.19 eV apart in the cells. It puts the six levels on each side of the gap 1.23 eV further apart, on average, than r²SCAN does.", "No Tauc gap is given, since the fitted line ends below the cells' lowest transitions.", "The cells' own indices are 2.172, 2.139, 2.137, 2.156, and those cells' mean density is 6.011 g/cm³."]}, "run_times": ["r²SCAN response to a field in our DFT code, 4 runs (97 to 99 atoms): 27 to 32 s each on one H100."]}